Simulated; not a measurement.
{"formula": "YScRh2", "space_group": "Fm-3m", "property": "plasma frequency and Fermi velocity", "method": {"name": "r²SCAN", "program": "The DFT code and BoltzTraP2 26.3.1", "known_error": "In our tests on 28 metals, its plasma frequencies missed the measured ones by 13% in the median and were mostly too high, most of all in the magnets Fe and FeSn, at 1.7 and 2.6 times the measured."}, "notes": ["BoltzTraP2 interpolated the bands from 1540 irreducible k-points. The sums over the Fermi surface are at 300 K, without spin–orbit coupling. The plasma frequency is Drude's, unscreened. All electrons are taken to have one mean free path λ, which isn't calculated. Correlations that make electrons heavier are left out."], "values": {"plasma_frequency_eV": 4.8, "rms_fermi_velocity_1e5_m_per_s": 6.65, "resistivity_times_mean_free_path_1e-16_ohm_m2": 14.7}, "structure": {"cell": {"a": 6.635}, "sites": [["Y", "4a", 0, 0, 0], ["Sc", "4b", 0.5, 0.5, 0.5], ["Rh", "8c", 0.25, 0.25, 0.25]], "relaxed_in": "r²SCAN", "starting_structure": "a calculated one from the Alexandria database"}, "ground_state": {"method": "r²SCAN", "program": "dft", "energy_above_hull_meV_per_atom": 42, "magnetic_order": "none"}, "notes_on_the_results": {"notes": ["On their own k-mesh, these sums have 0.36 states per eV and atom at the Fermi level."]}, "run_times": {"this_property": ["r²SCAN single point with band energies, 8 runs (4 atoms, 9×9×9 k-mesh): from 7 s to 14 s (both of those: bands at 320 k-points) on 4 vCPUs, summing to 83 s.", "r²SCAN single point with band energies (4 atoms, 9×9×9 k-mesh, bands at 1,540 k-points): 10 s on 16 vCPUs (Intel Xeon).", "BoltzTraP2, band interpolation and Boltzmann transport, 5 runs (4 atoms, 3 bands): from 8 s (45 irreducible k-points) to 39 s (1,540 irreducible k-points) on 4 vCPUs (AMD EPYC), summing to 80 s.", "Together these used 14 vCPU-minutes."]}}